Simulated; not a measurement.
{"formula": "ScCu2Ga", "space_group": "Fm-3m", "property": "relaxed structure and formation energy", "method": {"name": "r²SCAN", "program": "dft", "known_error": "On alloys and other crystals with few anions or none in our tests, it missed measured formation enthalpies by 0.05 eV per atom and volumes by 1.5% on average."}, "notes": ["A learned potential took the relaxation's first steps, and DFT finished it. No distortion of lower symmetry was looked for, except any that an order of spins or orbitals brings, so the crystal may be unstable against one.", "The hull is built from a list of measured and predicted phases of these elements, in the same method. Most of those were relaxed by a learned potential and then loosely by DFT, which in a few left the potential's cell as it was.", "In our tests the cohesive energies of 22 transition metals missed by 0.4 eV per atom on average, and a compound carries its elements' errors in proportion.", "The states at the Fermi level are averaged over about 0.1 eV.", "The formation energy is relative to hcp Sc (ferromagnetic in r²SCAN, unlike the real metal; the moments lower it by about 40 meV per atom), fcc Cu and α-Ga.", "Our list of phases has no other structure of this formula, so none was compared."], "structure": {"cell": {"a": 6.132}, "sites": [["Sc", "4a", 0, 0, 0], ["Cu", "8c", 0.25, 0.25, 0.25], ["Ga", "4b", 0.5, 0.5, 0.5]], "relaxed_in": "r²SCAN", "before_relaxation": {"source": "a measured one from the Crystallography Open Database", "space_group": "Fm-3m", "cell": {"a": 6.158}, "sites": [["Sc", "4a", 0, 0, 0], ["Cu", "8c", 0.25, 0.25, 0.25], ["Ga", "4b", 0.5, 0.5, 0.5]]}}, "values": {"formation_energy_eV_per_atom": -0.4, "energy_above_hull_meV_per_atom": 21, "cohesive_energy_eV_per_atom": 4.06, "band_gap_eV": 0.0, "states_at_fermi_level_per_eV_per_atom": 0.32, "unenhanced_sommerfeld_coefficient_mJ_per_K2_per_mol_of_atoms": 0.76, "density_g_per_cm3": 6.97, "volume_Å3_per_atom": 14.41, "magnetic_order": "none", "dimensions_of_bonding": 3, "is_polar": false, "nearest_neighbours_Å": {"Cu–Ga": 2.66, "Sc–Cu": 2.66}, "neighbours": {"Sc": "8 Cu at 2.66 Å and 6 Ga at 3.07 Å", "Cu": "4 Ga at 2.66 Å, 4 Sc at 2.66 Å and 6 Cu at 3.07 Å", "Ga": "8 Cu at 2.66 Å and 6 Sc at 3.07 Å"}, "lowest_mixture_of_other_formulas": [{"formula": "ScCuGa", "space_group": "Imm2", "share_of_atoms": 0.75, "formation_energy_eV_per_atom": -0.561, "structure_is_from": "Alexandria"}, {"formula": "Cu", "share_of_atoms": 0.25}], "energy_above_that_mixture_meV_per_atom": 21}, "measured": ["Measured at an unlisted temperature: a = 6.158 Å (Izvestiya Akademii Nauk SSSR, Metally, page 215, 1984; COD 1524876). The relaxed volume is 1.3% smaller.", "Measured: volume 14.59 Å³/atom (diffraction)."], "notes_on_the_results": {"notes": ["The relaxed crystal is itself among the listed phases, one from the Materials Project, and the Materials Project or the COD lists a sample in its space group.", "No lower state came from starting with parallel spins."]}, "run_times": {"relaxation_and_ground_state": ["r²SCAN single point, 4 runs (4 atoms): from 2 s (8×8×8 k-mesh, light settings) to 7 s (8×8×8 k-mesh, spin-polarised, light settings) on 4 vCPUs, summing to 15 s.", "r²SCAN relaxation, 2 runs (4 atoms, 3 steps): 7 s (9×9×9 k-mesh) and 41 s (15×15×15 k-mesh) on 4 vCPUs.", "r²SCAN single point with band energies (4 atoms, 9×9×9 k-mesh, bands at 132 k-points): 4 s on 4 vCPUs (Intel Xeon 6975P-C).", "Together these used 4.5 vCPU-minutes."]}}